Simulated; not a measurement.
{"formula": "C2H10As2N2O4", "space_group": "C2/c", "property": "point defect", "of": {"defect": "C vacancy"}, "method": {"name": "r²SCAN+rVV10 supercell at one k-point, searched from several starting structures in PBEsol, corrected for its size, and set against HSE06's band edges", "program": "VASP 6.6.1, with our DFT code for the band edges and the permittivity, and pydefect 0.10.1 for the correction"}, "notes": ["Charges from +2 to −2 were calculated, in a supercell of 120 atoms whose images lie 11.3 Å apart. There, at one mean-value k-point, away from Γ, VASP relaxed 14 defect structures with PBEsol, and then, with r²SCAN+rVV10, the best at each charge that the defect held. A relaxation stops, often at its first step in the second functional, once it is predicted to gain under 4 meV more in the first or 8 meV in the second, and that gain is counted. One that runs out of steps may have up to 50 meV left. The size correction (after Kumagai and Oba) uses a static permittivity of 4.5 to 7.3 by axis.", "Only the nearest neighbours are listed, so longer bonds may be left out.", "The remaining notes are on the crystal's structure and ground state.", "The gap in r²SCAN+rVV10 is typically 20 to 30% too narrow, by our tests."], "caution": "Some of these results are doubtful; see the notes after them.", "structure": {"cell": {"a": 17.807, "b": 4.656, "c": 12.819, "beta": 133.5}, "sites": [["C", "8f", 0.0412, 0.0017, 0.2473], ["H", "8f", 0.034, 0.1871, 0.6904], ["H", "8f", 0.0343, 0.193, 0.1918], ["H", "8f", 0.1514, 0.1834, 0.451], ["H", "8f", 0.1517, 0.1881, 0.9489], ["H", "8f", 0.2048, 0.0024, 0.401], ["As", "8f", 0.1661, 0.4746, 0.1547], ["O", "8f", 0.1612, 0.4979, 0.5163], ["O", "8f", 0.2008, 0.0973, 0.1981], ["N", "8f", 0.1438, -0.0003, 0.3956]], "relaxed_in": "r²SCAN+rVV10", "starting_structure": "a measured one from the Crystallography Open Database"}, "values": {"stable_charges": null, "transition_levels": null, "formation_energy_with_fermi_level_at_valence_band_top_eV": null, "formation_energy_with_fermi_level_in_mid_gap_eV": null}, "ground_state": {"method": "r²SCAN+rVV10", "program": "our DFT code", "energy_above_hull_meV_per_atom": 93, "magnetic_order": "none"}, "notes_on_the_results": {"notes": ["The band edges are HSE06's, by our DFT code, 4.8 eV apart. Aligned by the mean electrostatic potential, HSE06's valence-band top lies 0.45 eV below r²SCAN+rVV10's, and its conduction-band bottom 0.44 eV above r²SCAN+rVV10's, whose gap is 3.87 eV with the supercell's settings. Unless it is said below, a deep level stays put while those edges move, so its depth changes by that edge's shift.", "The defect's levels aren't settled, since at a charge of +2 and −2 a run didn't finish or didn't settle.", "The study goes on without counting those runs of the defect, so none of the numbers below is settled. That leaves no calculated state at a charge of +2, though one there may be stable. It may lie far lower, so any formation energy below may be far too high, and any charge beyond those that were calculated is a guess. The perfect crystal itself may gain by the distortion that one of the defect's states sets off. As the Fermi level rises through the gap, the defect's charge goes from 0 to −2. (0/−2) lies 3.67 eV above the valence-band top and 1.10 eV below the conduction-band bottom. It takes more than one electron at once (negative U), and there the charge −1 lies 0.26 eV higher.", "At a charge of 0, one H atom nearby moves 1.6 Å, into the empty site, and then has 1 N at 1.02 Å, while one other H atom moves 1.2 Å, and 4 atoms have between them formed 1 H–N bond of 1.02 Å and 1 C–H bond of 1.09 Å. At a charge of −2, one H atom nearby moves 1.9 Å away from the site, and then has 1 As at 1.58 Å, and 4 atoms have between them formed 1 C–H bond of 1.09 Å and 1 As–H bond of 1.58 Å.", "Formation energy, not settled: −0.07 eV with the Fermi level in mid-gap (−0.07 eV at the valence-band top and −2.27 eV at the conduction-band bottom), with a chemical potential, counted from the element at 0 K, of 0.00 eV for C, in equilibrium with elemental C, solid (NH₄)₂CO₃·H₂O from OQMD and solid H₂O from the Materials Project. By these energies the crystal can't form from H₂, N₂ and O₂ at 1000 K and 1 bar (−0.71 eV for H, −1.03 eV for N and −1.10 eV for O), so, of the growths that its competing phases allow, the one that needs the least of those gases is taken, whether or not it is the best. Where the energy is below zero, the defect would form until it had moved the Fermi level. These energies put the crystal 93 meV per atom above its competing phases of other formulas, so it is taken as level with them, which narrows the chemical potentials' range or fixes them.", "At a charge of −2 the defect can capture a hole from the valence-band top, which frees 3.40 eV. Its luminescence isn't settled, since with the atoms held the charge of −1 didn't stay on the defect, so these numbers are only for information. The atoms then rearrange, by 15.0 amu^½ Å in mass-weighted distance, and give 2.35 eV to phonons, so the emission peaks at 1.05 eV. Of that relaxation, 0.25 eV is the correction for the cell's size, mostly for the ions' polarisation beyond it. The motion and its forces are only those within the cell. An atom moves by 1.5 Å or more, so that distance is too long if a like site lies nearer. By the forces that set off that motion, the phonons' mean energy is 35 meV, and so the Huang–Rhys factor is 67. That makes the band 0.68 eV wide at half its height in the cold, and 0.88 eV at 300 K. The two states' parabolas cross 0.12 eV up, which is the classical barrier to capture without light. Any error in HSE06's gap passes into these energies. This capture is at the level (−1/−2), 3.40 eV above the valence-band top and 1.37 eV below the conduction-band bottom. That isn't among the levels above, since the state at a charge of −1 misses being stable by 0.26 eV where it comes nearest. In that state, with one unpaired electron and 63% of the atoms' spin on one As, one H atom nearby moves 1.8 Å, into the empty site, and then has 1 N at 1.07 Å, while 2 other H atoms move 1.1 to 1.6 Å, and 4 atoms have between them formed 1 H–N bond of 1.07 Å and 1 C–H bond of 1.09 Å.", "At a charge of +2 and −2 at least one starting structure didn't settle, or rearranged the whole cell, and is left out."], "on_the_method": {"known_error": "This sort of defect wasn't checked systematically, but donors' levels deeper than 0.1 eV were 0.4 eV from measured ones on average, and anion vacancies' 0.6 eV; formation energies were 0.5 eV off for Schottky and Frenkel pairs, nearly all in halides, and a like calculation of neutral oxygen vacancies was 0.8 eV off."}}, "run_times": {"this_property": ["Our DFT code, r²SCAN single point (40 atoms, 24 k-points): 20 s on 4 vCPUs (AMD EPYC).", "Our DFT code, r²SCAN single point (40 atoms, 120 k-points): 12 s on 16 vCPUs (AMD EPYC).", "Our DFT code, r²SCAN single point with band energies, 3 runs (40 atoms, 24 k-points): from 8 s (bands at 22 k-points) to 10 s (bands at 64 k-points) on 16 vCPUs (AMD EPYC), summing to 27 s.", "Our DFT code, HSE06 single point with band energies (40 atoms, 24 k-points, bands at 3 k-points): 2.0 min on 16 vCPUs (AMD EPYC).", "Our DFT code, r²SCAN single point with band energies (40 atoms, 60 k-points, bands at 4 k-points): 7 s on 16 vCPUs (AMD EPYC).", "Our DFT code, r²SCAN DFPT Γ-point phonons, permittivity and Born charges with their ground state (40 atoms, 24 k-points, further k-points of its own for the field's response): 40 s on 16 vCPUs (AMD EPYC).", "pydefect, finite-size charge corrections, 19 runs: 2 to 3 s each on 4 vCPUs, summing to 46 s.", "Its runs, timed or not, include those on the perfect crystal, and any on an element, but not those behind its hull of competing phases."]}}